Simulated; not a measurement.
{"formula": "BaZrTeO6", "space_group": "P-31c", "property": "band gap under pressure", "method": {"name": "r²SCAN, from cells of slightly less and more volume with the shape and atoms relaxed, at 0 K", "program": "dft", "known_error": "In our tests of r²SCAN on nine mostly stiff crystals without moments, the gap's dE/d ln V was on average 1.0 eV from the measured one and its dE/dP 7 meV per GPa, though a soft crystal's error per GPa can be many times that."}, "notes": ["The slopes leave out spin–orbit coupling, which can change them.", "The remaining notes are on the crystal's structure and ground state.", "The gap in r²SCAN is typically 20 to 30% too narrow, by our tests."], "values": {"gap_slope_with_pressure_meV_per_GPa": 29.7, "gap_slope_with_log_volume_eV": -2.35, "least_direct_gap_slope_with_log_volume_eV": -2.35, "hydrostatic_bulk_modulus_GPa": 79.4}, "structure": {"cell": {"a": 5.452, "c": 11.33}, "sites": [["Ba", "2b", 0, 0, 0], ["Zr", "2c", "1/3", "2/3", 0.25], ["Te", "2d", "2/3", "1/3", 0.25], ["O", "12i", 0.0236, 0.3977, 0.6527]], "relaxed_in": "r²SCAN", "starting_structure": "a calculated one from the Alexandria database"}, "ground_state": {"method": "r²SCAN", "program": "dft", "energy_above_hull_meV_per_atom": 12, "band_gap_eV": 3.51, "band_gap_with_spin_orbit_eV": 3.51, "magnetic_order": "none"}, "notes_on_the_results": {"notes": ["With 2% less and more volume (steps of 0.02 in ln V), and the shape and atoms relaxed, the pressure changes by +1.66 and −1.52 GPa, which is a bulk modulus of 79.4 GPa. Each 1% of volume changes a by 0.15% and c by 0.70%.", "The r²SCAN gap changes by +47 meV when squeezed and by −47 meV when stretched, so dE/d ln V is −2.35 eV and dE/dP is 29.7 meV per GPa.", "The gap stays direct, so the least direct gap has nearly the same slope."]}, "run_times": {"this_property": ["r²SCAN relaxation in a fixed cell, 5 runs (18 atoms, 196 k-points): from 8 s (1 step) to 14 s (4 steps) on 16 vCPUs (AMD EPYC), summing to 57 s.", "r²SCAN single point with band energies, 3 runs (18 atoms, 48 k-points, bands at 30 k-points): 14 to 19 s each on 4 vCPUs (AMD EPYC), summing to 50 s.", "Together these used 19 vCPU-minutes."]}}